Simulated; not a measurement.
{"formula": "CaCrO3", "space_group": "P-1", "property": "effective masses", "method": {"name": "r²SCAN+U without spin–orbit coupling or phonons, as the bare bands' conductivity masses, averaged over each edge's carriers at 300 K", "program": "The DFT code and BoltzTraP2 26.3.1"}, "notes": ["A carrier's mass is the harmonic mean over directions.", "The distance to the next band is the least at one k-point, among the states within 0.1 eV of the edge.", "The moments are held in their order, which a real crystal may have lost at 300 K. Another order, even of nearly the same energy, can halve or double a heavy mass.", "These masses can depend strongly on the U, and with the same U two codes differed by a quarter in one of our tests. Real carriers in such a crystal may hop as small polarons, which are left out.", "The remaining notes are on the crystal's structure and ground state.", "The crystal's structure is within 0.1 Å of space group C2/m.", "r²SCAN+U can choose the wrong magnetic order, or give one to a crystal that really has none.", "With a U, an order of the d orbitals can distort a crystal far more than it really does."], "caution": "Some of these results are doubtful; see the notes after them.", "values": {"electron_mass_mₑ": 5.1, "electron_masses_by_direction_mₑ": {"along [110]": 2.2, "at 23° from [1−10]": 12, "at 22° from [101]": 16}, "electron_density_of_states_mass_mₑ": 7.3, "effective_density_of_conduction_states_at_300_K_per_cm3": 4.9e+20, "distance_to_the_next_conduction_band_of_its_spin_eV": 0.03, "hole_mass_mₑ": 3.4, "hole_masses_by_direction_mₑ": {"at 18° from [1−10]": 2.3, "at 17° from the normal to the ab plane": 2.8, "at 7° from [110]": 13}, "hole_density_of_states_mass_mₑ": 4.4, "effective_density_of_valence_states_at_300_K_per_cm3": 2.3e+20, "distance_to_the_next_valence_band_of_its_spin_eV": 0.01}, "structure": {"cell": {"a": 5.241, "b": 5.26, "c": 5.275, "alpha": 118.95, "beta": 119.27, "gamma": 90.8}, "sites": [["Ca", "2i", 0.2429, 0.7423, 0.4949], ["Cr", "1a", 0, 0, 0], ["Cr", "1e", 0.5, 0.5, 0], ["O", "2i", 0.2049, 0.2935, 0.9977], ["O", "2i", 0.2234, 0.2911, 0.5084], ["O", "2i", 0.3187, 0.8287, 0.0614]], "relaxed_in": "r²SCAN+U (U = 1 eV on Cr)", "starting_structure": "a calculated one from the Open Quantum Materials Database"}, "ground_state": {"method": "r²SCAN+U", "program": "dft", "energy_above_hull_meV_per_atom": 56, "magnetic_order": "antiferromagnetic"}, "notes_on_the_results": {"notes": ["The gap of these bands, 0.51 eV, is well under HSE06's, 2.07, but HSE06 can overstate the gaps of such compounds, so either may be the nearer.", "The real crystal may be a metal, without these band edges.", "The magnetic cell is twice as large as the crystal's primitive cell. That folds the bands, so the next band can be the same one, brought from another wavevector.", "The remaining notes are on the crystal's structure and ground state.", "The crystal's relaxation began in space group Imma with 10 atoms in the primitive cell, and didn't keep that symmetry.", "Another structure of this formula, one from the Materials Project in space group Pnma, lies 10 meV per atom below the crystal.", "Against the structure on which the magnetic orders were first compared, the lowest one's relaxation strains the crystal by up to 1.9% and shifts atoms by up to 0.07 Å.", "In our tests on oxides of tetravalent or pentavalent Cr, so narrow a gap in r²SCAN with a U was typically a quarter of HSE06's. So it may be several times too narrow, though the only one that we could set against measurement was too wide."], "on_the_method": {"known_error": "We have no test on magnets or on bands as narrow as its electrons' and holes', whose masses depend strongly on the functional and the U, and whose real carriers often hop as small polarons."}}, "run_times": {"this_property": ["r²SCAN+U single point with band energies, 5 runs (20 atoms, 192 k-points, spin-polarised): from 24 s (bands at 320 k-points) to 48 s (bands at 122 k-points) on 16 vCPUs, summing to 2.9 min.", "BoltzTraP2, band interpolation and Boltzmann transport (20 atoms, 12 bands, 552 irreducible k-points): 14 s on 4 vCPUs (AMD EPYC).", "Together these used 47 vCPU-minutes."]}}